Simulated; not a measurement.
{"formula": "Ti3TaNi12", "space_group": "P4/mmm", "property": "optical response and colour of a metal", "method": {"name": "r²SCAN", "program": "dft", "known_error": "In our tests on 21 metals, its reflectance near 633 nm missed the measured one by 4 percentage points in the median, but by 19 to 28 in copper, TiN and AuAl₂, and in an earlier test by 38 in VN."}, "notes": ["The spectrum is that of independent particles, without local fields or spin–orbit coupling. The free electrons' damping isn't calculated, but taken as 0.1 eV. The transitions between bands are smeared by 0.1 eV, and their lifetimes, which would smooth peaks and dips, are left out.", "A reflectance is a flat surface's at normal incidence, and the colour is that of its mirror reflection in daylight. They and ε are means over polarisations. The film is free-standing and has that mean ε, and the sunlight is AM1.5G. The sphere is far smaller than the wavelength, and a value for a range is a mean over photon energy. The dip is the lowest clear local minimum from 390 to 750 nm, and its place is only rough.", "The lowest plasmon is taken as the first energy at which ε₁ rises through zero with an ε₂ under 2, or under 5 if that zero is sharp. The strongest peak of energy loss can lie far higher. Over 8 eV ε₁ often grazes zero, so the plasmon can be many eV wide, and another zero could have counted. Its energy hasn't been tested against measurement."], "structure": {"cell": {"a": 3.593, "c": 14.356}, "sites": [["Ti", "1a", 0, 0, 0], ["Ti", "2g", 0, 0, 0.2458], ["Ta", "1b", 0, 0, 0.5], ["Ni", "1c", 0.5, 0.5, 0], ["Ni", "1d", 0.5, 0.5, 0.5], ["Ni", "2h", 0.5, 0.5, 0.2488], ["Ni", "4i", 0, 0.5, 0.1239], ["Ni", "4i", 0, 0.5, 0.3727]], "relaxed_in": "r²SCAN", "starting_structure": "a calculated one from the Alexandria database"}, "values": {"unscreened_plasma_energy_of_free_electrons_eV": 2.79, "least_unscreened_plasma_energy_over_polarisations_eV": 2.56, "polarisation_of_plasmon_and_onset": "across c", "lowest_plasmon_eV": 15.48, "interband_onset_eV": null, "reflectance_percent": {"450 nm": 68, "550 nm": 61, "633 nm": 68, "650 nm": 68}, "permittivity_at_633_nm": {"ε1": 4.5, "ε2": 59}, "dip_in_reflectance": {"wavelength_nm": 540, "reflectance_percent": 61}, "interband_ε2": {"0.5 eV": 3.0, "0.75 eV": 8.4, "1 eV": 15, "1.25 eV": 37, "1.5 eV": 44, "2 eV": 54, "3 eV": 25, "5 eV": 7.4}, "colour_CIELAB": {"L*": 84, "a*": 4, "b*": -3, "C*": 5}, "sunlight_absorbed_by_an_opaque_piece_percent": 38, "daylight_through_a_10_nm_film_percent": 9, "width_of_hyperbolic_range_eV": 0.0, "absorption_of_a_small_sphere_in_water_um2_per_um3": {"400 to 700 nm": 6.9, "700 to 1350 nm": 1.6}, "mean_interband_ε2_from_800_to_2500_nm": 22}, "ground_state": {"method": "r²SCAN", "program": "dft", "energy_above_hull_meV_per_atom": 56, "magnetic_order": "none"}, "notes_on_the_results": {"notes": ["The free electrons' plasma energy is 2.79 eV (2.9 across c and 2.6 along c). The plasmon is given for light polarised across c, where the crystal conducts best. That polarisation's ε₁ first rises through zero at 0.46 eV, but with an ε₂ of 11 that is too damped to count as a plasmon. The lowest zero that is sharp, or has little loss, is the plasmon at 15.48 eV.", "Up to 8 eV, the mean ε₂ of the transitions between bands has a local peak of 62 at 1.9 eV. For light polarised across c, the ε₂ of the transitions between bands is already over 1 at 0.3 eV, the lowest energy that is looked at, so no onset is given. A clear window, in which it stays under 1 just above the plasmon, is looked for only where the plasmon lies under 5 eV.", "The absorption of a small sphere of it in water has no strong, clear peak between 0.5 and 5 eV, but rises to 67 μm² per μm³ by 5 eV. The sphere's plasmon needs ε₁ near −3.5 and a small ε₂.", "From 2.11 eV to 2.19 eV, ε₁ is negative for one polarisation and positive for another. But to count as hyperbolic it has to be larger in size than ε₂ in both, and no such range is 0.05 eV wide. Within that stretch it comes nearest at 2.16 eV, where ε is −1.5 + 38i across c and 1.8 + 38i along c."]}, "run_times": {"this_property": ["r²SCAN single point with independent-particle optics (16 atoms, 324 k-points, 162-point k-mesh for the optics, 277 bands, k·p interpolation between the k-points): 10 min on 4 vCPUs (Intel Xeon)."]}}